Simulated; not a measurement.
{"formula": "LiB3O5", "space_group": "Pna2_1", "property": "the gap and the moments in a hybrid functional", "method": {"name": "a hybrid functional, starting from the crystal as relaxed in r²SCAN", "program": "dft", "settings": {"hybrid": "PBE0"}, "run_in": "PBE0", "as_run": ["The DFT code calculated the crystal as relaxed in r²SCAN, with no atom moved, in PBE0, which has 25% exact exchange at every range, with the rest of exchange and correlation from PBE."], "in_general": "Bands and any moments are made self-consistent in the hybrid from the ground state's magnetic order, with atoms held and without spin–orbit coupling. The less a crystal screens, the more exact exchange it needs. In our tests against 125 nonmagnetic solids' measured gaps, HSE06 was mostly nearer where PBE0 gave under 5 eV, which averaged 0.5 too wide. PBE0 was nearer above. Beyond 6.5 eV both fell short. The DFT code gives the levels and the moments, and our own scripts find the band edges among them."}, "notes": ["The DFT code calculated the crystal as relaxed in r²SCAN, with no atom moved, in PBE0, which has 25% exact exchange at every range, with the rest of exchange and correlation from PBE."], "structure": {"cell": {"a": 8.384, "b": 7.346, "c": 5.188}, "sites": [["Li", "4a", 0.0826, 0.0684, 0], ["B", "4a", 0.0093, 0.6647, 0.1367], ["B", "4a", 0.1576, 0.7486, 0.7589], ["B", "4a", 0.1949, 0.4422, 0.9405], ["O", "4a", 0.0589, 0.7986, 0.9628], ["O", "4a", 0.0853, 0.5032, 0.141], ["O", "4a", 0.1164, 0.2941, 0.7932], ["O", "4a", 0.1601, 0.8733, 0.5635], ["O", "4a", 0.2405, 0.5901, 0.7595]], "relaxed_in": "r²SCAN", "starting_structure": "a measured one from the Crystallography Open Database"}, "values": {"band_gap_by_PBE0_in_eV": 9.11}, "notes_on_the_results": {"notes": ["Band gap (PBE0): 9.11 eV, direct, at Γ. r²SCAN's own gap is 7.16 eV, and direct."]}, "run_times": {"this_calculation": ["PBE0 single point with band energies (36 atoms, 24 k-points, bands at 4 k-points): 72 s on 16 vCPUs (AMD EPYC)."]}}